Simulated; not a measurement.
{"formula": "HfS3", "space_group": "Cmcm", "property": "band gap under pressure", "method": {"name": "r²SCAN+rVV10, from cells of slightly less and more volume with the shape and atoms relaxed, at 0 K", "program": "dft", "known_error": "In our tests of r²SCAN on nine mostly stiff crystals without moments, the gap's dE/d ln V was on average 1.0 eV from the measured one and its dE/dP 7 meV per GPa, though a soft crystal's error per GPa can be many times that."}, "notes": ["Its molecules, chains or layers are only weakly bound to one another, so the modulus, and any slope per GPa, is rough.", "The slopes leave out spin–orbit coupling, which can change them.", "The remaining notes are on the crystal's structure and ground state.", "The gap in r²SCAN+rVV10 is typically 20 to 30% too narrow, by our tests."], "caution": "Some of these results are doubtful; see the notes after them.", "structure": {"cell": {"a": 5.1, "b": 18.193, "c": 3.596}, "sites": [["Hf", "4c", 0, 0.1742, 0.25], ["S", "4c", 0, 0.7239, 0.25], ["S", "8g", 0.2042, 0.9111, 0.25]], "relaxed_in": "r²SCAN+rVV10", "starting_structure": "a calculated one from the Alexandria database"}, "values": {"gap_slope_with_pressure_meV_per_GPa": -65.4, "gap_slope_with_log_volume_eV": 2.35, "least_direct_gap_slope_with_log_volume_eV": 2.35, "hydrostatic_bulk_modulus_GPa": 35.9}, "ground_state": {"method": "r²SCAN+rVV10", "program": "dft", "energy_above_hull_meV_per_atom": 8, "band_gap_eV": 1.23, "band_gap_with_spin_orbit_eV": 1.23, "magnetic_order": "none"}, "notes_on_the_results": {"notes": ["With 2% less and more volume (steps of 0.02 in ln V), and the shape and atoms relaxed, the pressure changes by +0.81 and −0.63 GPa, which is a bulk modulus of 35.9 GPa. Each 1% of volume changes a by 0.24%, b by 0.64% and c by 0.12%.", "The r²SCAN+rVV10 gap changes by −50 meV when squeezed and by +44 meV when stretched, so dE/d ln V is 2.35 eV and dE/dP is −65.4 meV per GPa.", "The gap stays direct, so the least direct gap has nearly the same slope.", "In this method a strain lowers the structure's energy, so it is mechanically unstable, and these results are for it with its symmetry kept.", "The remaining notes are on the crystal's structure and ground state.", "The crystal lies 8 meV per atom above another structure of this formula, one from the Materials Project in space group P2_1/m."]}, "run_times": {"this_property": ["r²SCAN+rVV10 relaxation in a fixed cell, 8 runs (8 atoms, 224 k-points): from 6 s (1 step) to 13 s (5 steps) on 16 vCPUs (AMD EPYC), summing to 77 s.", "r²SCAN+rVV10 single point with band energies, 3 runs (8 atoms, 60 k-points, bands at 44 k-points): 7 to 9 s each on 4 vCPUs (AMD EPYC), summing to 24 s.", "Together these used 22 vCPU-minutes."]}}